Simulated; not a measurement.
{"material": "amorphous Al₆₇B₃₃ oxynitride with 38% N", "nominal_atomic_percent": {"Al": 29.64, "B": 14.6, "N": 21.19, "O": 34.57}, "how_its_cells_were_made": "The learned potential PET-MAD-S 1.6 cooled 6 melts of about 100 atoms (starting temperature 3400 to 3900 K) at 93 to 110 K/ps, with its pressure corrected to DFT's, to 45% of their starting temperature, and then to 300 K in a few ps. VASP, in r²SCAN+rVV10 without spin, then relaxed each glass's atoms and volume at 0 K. Springs kept the hot anions from pairing. So fast a quench leaves more disorder than a real glass has, and the composition may really crystallise or unmix.", "caution": "Some of these results are doubtful; see the notes after them.", "cell": "Number 4 of 6. One cell's values scatter about the glass's.", "atoms_in_the_cell": {"Al": 29, "B": 14, "N": 21, "O": 33}, "structure": {"method": "A learned potential's quench, last relaxed in r²SCAN+rVV10 by our DFT code.", "cubic_cell_side_angstrom": 10.187, "positions_angstrom": {"Al": [[4.62, 1.19, 8.87], [5.06, 2.6, 6.02], [0.89, 6.33, 3.58], [4.13, 9.0, 0.7], [4.94, 0.18, 3.52], [0.05, 3.61, 5.13], [1.09, 5.33, 7.67], [7.25, 4.76, 5.1], [2.32, 2.91, 7.65], [6.25, 0.19, 6.25], [2.49, 1.84, 3.85], [7.59, 1.68, 8.54], [4.12, 4.65, 4.3], [3.72, 1.79, 1.19], [3.38, 5.72, 1.73], [3.33, 7.78, 5.15], [0.02, 8.02, 7.83], [7.33, 7.36, 7.0], [0.0, 0.7, 7.34], [5.57, 6.54, 9.33], [0.93, 9.34, 4.69], [4.6, 8.43, 7.82], [8.63, 9.75, 5.19], [6.64, 0.81, 1.14], [9.36, 3.47, 9.45], [9.19, 9.77, 0.01], [1.76, 0.68, 9.23], [4.51, 5.45, 6.8], [3.16, 0.54, 6.42]], "B": [[4.3, 7.98, 2.93], [1.31, 2.99, 0.62], [9.83, 7.31, 1.34], [1.78, 3.8, 2.75], [7.2, 1.08, 3.34], [8.09, 7.41, 9.68], [9.37, 0.19, 2.49], [8.33, 5.96, 2.84], [6.41, 3.24, 0.24], [8.09, 2.2, 6.03], [9.48, 6.11, 5.79], [6.16, 4.77, 2.34], [1.58, 6.66, 10.02], [3.39, 5.15, 9.22]], "N": [[2.11, 5.14, 2.99], [8.42, 3.32, 5.29], [8.47, 7.77, 8.41], [2.32, 2.98, 1.65], [2.96, 4.87, 7.87], [1.73, 1.06, 7.45], [4.0, 2.12, 7.44], [9.48, 6.61, 2.53], [7.26, 5.28, 3.22], [5.46, 2.1, 0.2], [4.8, 4.94, 2.62], [6.88, 1.85, 6.82], [9.69, 9.71, 3.71], [2.55, 5.66, 0.07], [5.56, 6.89, 7.46], [4.62, 8.57, 4.09], [8.11, 6.21, 5.86], [3.36, 0.36, 10.09], [8.11, 0.89, 2.29], [3.72, 7.58, 1.82], [5.52, 4.36, 5.66]], "O": [[3.58, 6.07, 5.37], [4.5, 7.99, 9.51], [5.48, 9.74, 1.61], [5.38, 10.01, 7.88], [0.94, 7.26, 0.94], [2.13, 0.44, 4.88], [1.69, 7.77, 4.37], [0.02, 9.19, 6.34], [1.72, 2.51, 9.52], [3.56, 2.97, 4.71], [1.05, 3.72, 6.58], [6.65, 4.12, 1.21], [7.35, 8.98, 6.24], [0.01, 3.3, 0.79], [7.15, 0.37, 4.52], [9.35, 1.91, 8.46], [4.75, 5.03, 9.53], [7.62, 0.36, 9.79], [10.14, 5.37, 4.76], [5.98, 1.61, 2.99], [1.29, 7.09, 8.74], [7.48, 3.2, 9.48], [8.9, 8.06, 0.58], [9.97, 4.85, 8.7], [1.06, 2.98, 3.73], [3.51, 0.92, 2.74], [7.06, 6.7, 10.17], [4.77, 0.74, 5.35], [3.33, 8.81, 6.63], [10.17, 0.12, 1.34], [9.08, 1.14, 6.04], [0.27, 6.61, 6.65], [0.25, 9.72, 8.91]]}}, "density": {"method": "The volume that VASP's r²SCAN+rVV10 gave after the learned potential's quench.", "known_error": "It was 4% from the measured density (root mean square) in 45 oxide glasses and dense films.", "g_per_cm3": 2.76}, "thermal_conductivity": {"method": "Calculated by the harmonic theory of Allen and Feldman, in r²SCAN+rVV10 without spin, by our plane-wave PAW DFT code. That relaxed the cell's atoms again at its volume, to 0.003 eV/Å, and found its force constants by perturbation theory, at 500 eV and Γ. They were interpolated to 4×4×4 wavevectors, with the long-ranged forces of the Born charges. A mode's diffusivity sums its couplings to the others by the heat flux, and we gave that sum's delta function a Gaussian's standard deviation of 1.8 meV, which is four spacings of the lower half of the modes. The modes have Bose–Einstein statistics, and the structure is frozen at every temperature. Anharmonicity, the long free paths of sound waves, any electrons' heat and a film's interfaces are left out.", "known_error": "It usually reads low, and it failed its check on films. For about 55 bulk oxide glasses at room temperature, it gave a median 0.8 of the measured value, and 0.65 to 1.1 for eight in ten. About a quarter of those were measured as diffusivities, which we multiplied by our own heat capacities. For 19 oxide and nitride films the median was 0.8 too, but that range was 0.5 to 1.6, and it predicted the changes between one laboratory's films no better than assuming none. In–Zn and In–Ga–Zn oxides read 0.45 to 0.75, and no oxide of Hf or Zr could be checked. Other temperatures are nearly unchecked, and the cold values can be much lower still, as Si₃N₄'s was at 100 K.", "cautions": ["Some of these results are doubtful; see the notes after them."], "at_300_k_w_per_m_k": 1.18, "along_x_y_and_z_at_300_k_w_per_m_k": [1.2, 1.1, 1.25], "by_temperature_w_per_m_k": {"100 K": 0.463, "150 K": 0.728, "200 K": 0.928, "250 K": 1.08, "300 K": 1.18, "400 K": 1.33, "500 K": 1.41, "600 K": 1.46}, "notes_on_the_results": {"cautions": ["In this cell, halving or doubling the Gaussian changes the value at 100 K by 10%."]}}, "dielectric_response": {"method": "Perturbation theory in r²SCAN+rVV10 by our DFT code, on a shifted 2×2×2 mesh, with the ions' part from the harmonic modes at Γ. One soft mode can dominate that part in a cell.", "known_error": "These weren't themselves checked against measurements. In 356 oxide cells both constants were a median 2% above those of a method in VASP, whose static constant erred by about 25% against measured oxides. That one was 1.6 to 1.8 times too high for five of nine films with much La or Zr, and only 0.4 to 0.6 of the four highest measured constants, those of Nb₂O₅, SrTa₂O₆, LaLuO₃ and a bismuth borate.", "electronic_dielectric_constant": 3.15, "static_dielectric_constant": 7.54, "mean_born_charges_e": {"Al": 2.72, "B": 2.05, "N": -2.14, "O": -1.9}}, "notes_on_the_results": {"caution": ["In this cell, as last relaxed in r²SCAN+rVV10 by our DFT code, boron has only two neighbours within 2 Å at 2 of 14 sites. The learned potential's fast quench often leaves such atoms, which a real glass needn't have. In r²SCAN+rVV10, cells with them typically have a harmonic mode at 1,800 to 2,100 cm⁻¹, which cells without them lack."]}, "run_times": ["r²SCAN+rVV10 relaxation, perturbation theory with a field and Allen–Feldman sums in our DFT code (97 atoms): 324 s on 16 vCPUs (AMD EPYC)."]}